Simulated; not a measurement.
{"formula": "HfNbV", "space_group": "Imma", "property": "altermagnetism and spin splitting", "method": {"name": "r²SCAN", "program": "dft", "known_error": "Its classing of a given order agreed with a second analysis for all 137 antiferromagnets in our tests, so it is as sure as the calculated order and structure."}, "notes": ["The values leave out spin–orbit coupling.", "The remaining notes are on the crystal's structure and ground state.", "r²SCAN can give a metal moments that are too large, or that the real one lacks, and can choose the wrong order."], "caution": "Some of these results are doubtful; see the notes after them.", "structure": {"cell": {"a": 5.499, "b": 5.475, "c": 7.289}, "sites": [["Hf", "4e", 0, 0.25, 0.6182], ["Nb", "4a", 0, 0, 0], ["V", "4c", 0.25, 0.25, 0.25]], "relaxed_in": "r²SCAN", "starting_structure": "a calculated one from the Alexandria database"}, "values": {"is_altermagnet": false, "largest_spin_moment_within_a_sphere_μB": 1.25, "best_other_order_less_best_altermagnet_meV_per_magnetic_atom": -2.4}, "ground_state": {"method": "r²SCAN", "program": "dft", "energy_above_hull_meV_per_atom": 66, "magnetic_order": "antiferromagnetic"}, "notes_on_the_results": {"notes": ["In the calculated order, spins are opposed in all of the V–V pairs at 2.75 Å. The real crystal's pattern can be another.", "It isn't an altermagnet, since a translation takes one spin's atoms to the other's, which makes the two spins' bands the same at every k-point. Of the orders that were searched, the best altermagnet lies within 4 meV per V of it, which is too close to rank. That compares the best order of each sort on the structure and k-points of the search's rougher runs, and so leaves out what each gains by relaxing.", "The remaining notes are on the crystal's structure and ground state.", "Against the structure on which the magnetic orders were first compared, the lowest one's relaxation strains the crystal by up to 2.9%."]}}